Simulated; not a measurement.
{"what": "The passage of one Y atom through monolayer 1H-MoSe₂ with one Mo vacancy.", "series": ["Metals through monolayer 1H-MoSe₂ with one Mo vacancy (the metal changes)", "Y through openings in monolayer 1H-MoSe₂ (the opening changes)", "Y through sheets with one metal vacancy (the sheet changes)"], "method": "Plane-wave PAW DFT in our DFT code, with a smooth cutoff about 450 eV, Gaussian smearing of 0.01 eV, a dipole correction and a search for lower electronic states at each minimum and top. Structures, and every value that names no other method, are from r²SCAN+rVV10 on Γ alone, at its own lattice constant. The values of HSE06+rVV10, rev-vdW-DF2, RPBE are single points at those structures, and not their own minima or saddles. HSE06's rVV10 has our DFT code's own fitted damping. RPBE has no dispersion. Each value under energies includes the change that r²SCAN+rVV10 gave on a Γ-centred 3×3 k-mesh. The periodic cell is neutral, with one guest, and the sheet free-standing, with no substrate, metal film or field. Energies are static, with no zero-point or thermal terms, and with collinear spin and no spin–orbit coupling.", "search": "The learned potential PET-MAD-S 1.6 proposed the structures: it dropped the atom on up to ten spots of each face (or of one, where they're alike) and put it at 16 random places in the sheet, all within 2.5 Å of the defect's middle, and relaxed 2 ways through, of which 1 had its minima relaxed in DFT. The minima and tops given here were then relaxed in r²SCAN+rVV10, with every atom free and the cell fixed, the tops by a climbing elastic band. The atom was also dropped into the widest channel in r²SCAN+rVV10 itself. The path is the lowest over all those hops, which may be joined through copies by symmetry. Hops that looked far lower than the highest weren't climbed. No path was tried on which the atom stays behind in place of one of the sheet's, so a lower route may exist.", "lab_check": "The barriers are unchecked, as we found no measured one for a metal's passage through a known opening. Against related measurements, mostly on supported sheets or bulk crystals, r²SCAN+rVV10 missed two of our marks. Taking a top under the free atom's energy plus 0.3 eV as passable, it gave 4 of 5 reported outcomes (3 of them inferred with DFT's help), but not the only one that was blocked, Au at bilayer silica. For K on graphene it gave a binding 46% (0.46 eV) stronger, and a height just over 7% lower, than those on graphite, against marks of 25% and 7%. It met our marks on 6 bond lengths in graphene's holes (1.2% off on average; 4 are EXAFS fits of N-doped carbon powders) and on adatoms' sites and magnetism (5 of 6 right, but not Co's site).", "known_errors": "The search can miss a lower path or minimum. A second one, with other random starts and twice the effort, moved 5 of 58 random cases' barriers by over 0.1 eV: one down by 0.4 eV (53%), and four up by 8 to 14%. Another learned potential led DFT to a barrier over 0.1 eV lower in 2 of 27 (by 4 to 5%), and to such a deeper minimum in 1 of 28 (by 7% of its binding). Cells about twice as large moved 10 barriers by 0.05 eV on average (1.5% of their mean, but 45% of the smallest), and their binding energies by up to 7%, though the cases that depend most on the k-mesh weren't among them. In 4 cases VASP, on the same structures, differed by up to 0.02 eV in the barrier (at most 8%) and up to 0.13 eV in the binding energy (29% of that one).", "definitions": "A minimum counts if the guest has pulled none of the sheet's atoms from its place and lies within 3.3 Å of the defect's axis, or else only where no other was found. A landing is the lowest such one that an atom dropped from that side relaxed into, which can lie within the sheet, or at which the proposed paths stopped at over 2.2 Å from the middle on that side, if the way from there has the same top. A barrier is the path's top over that landing, so it leaves out the energy to get away again afterwards. The binding energy is the free atom's and the empty sheet's, less that of the deepest minimum that counts, which needn't lie on the path. A height is over the sheet's middle plane, as that lies about the atom. The solid metal is hcp Y.", "empty_sheet": {"cell": "Mo26Se54", "unstrained_lattice_constant_A": 3.304, "faces_are_alike": true, "widest_straight_channel_radius_to_the_nuclei_A": 1.9, "cell_moment_muB": {"r²SCAN+rVV10": 4.0, "HSE06+rVV10": 4.0, "rev-vdW-DF2": 4.0, "RPBE": 4.0}, "highest_filled_and_lowest_empty_level_from_the_upper_vacuum_eV": {"r²SCAN+rVV10": [-5.33, -4.96], "HSE06+rVV10": [-5.62, -4.79]}, "about": "This is the lowest form that was found from starts near the plain cut. One whose atoms have hopped to other sites could be lower.", "largest_move_as_the_opening_relaxed_A": 0.11}, "free_atom_moment_muB": {"r²SCAN+rVV10": 1.0, "HSE06+rVV10": 1.0, "rev-vdW-DF2": 1.0, "RPBE": 1.0}, "outcome": "A trap lies on the path, out of which the atom has to climb about 4.1 eV in r²SCAN+rVV10, more than the barrier from above. A negative barrier means that those single points put the top's structure under the landing's, so that they show no barrier at that structure. In r²SCAN+rVV10 the opening holds the atom 8.2 eV more tightly than the perfect sheet does, so getting away costs more than passing.", "energies": {"barrier_from_above_eV": {"r²SCAN+rVV10": 0.14, "HSE06+rVV10": -0.02, "rev-vdW-DF2": 0.19, "RPBE": 0.18}, "binding_energy_eV": {"r²SCAN+rVV10": 10.31, "HSE06+rVV10": 10.93, "rev-vdW-DF2": 9.66, "RPBE": 8.8}, "top_over_the_free_atom_eV": {"r²SCAN+rVV10": -6.25, "HSE06+rVV10": -6.63, "rev-vdW-DF2": -5.7, "RPBE": -5.0}, "top_over_the_deepest_minimum_eV": {"r²SCAN+rVV10": 4.06, "HSE06+rVV10": 4.31, "rev-vdW-DF2": 3.97, "RPBE": 3.8}, "deepest_minimum_over_the_solid_metal_eV": {"r²SCAN+rVV10": -5.97}, "top_over_the_solid_metal_eV": {"r²SCAN+rVV10": -1.91}, "deepest_minimum_over_an_adatom_on_the_perfect_sheet_eV": {"r²SCAN+rVV10": -8.15, "HSE06+rVV10": -8.85, "rev-vdW-DF2": -7.62, "RPBE": -7.4}, "top_over_an_adatom_on_the_perfect_sheet_eV": {"r²SCAN+rVV10": -4.09, "HSE06+rVV10": -4.55, "rev-vdW-DF2": -3.65, "RPBE": -3.6}}, "agreement": {"barrier_from_above": "The 4 functionals span 0.21 eV (150% of r²SCAN+rVV10's value), and differ in sign.", "binding_energy": "The 4 functionals span 2.13 eV (21% of r²SCAN+rVV10's value), and agree on the sign.", "top_over_the_free_atom": "The 4 functionals span 1.63 eV (26% of r²SCAN+rVV10's value), and agree on the sign."}, "landing_from_above": {"height_A": 2.97, "nearest_neighbours_A": {"Se": [2.58, 2.58, 2.58]}, "guest_hirshfeld_moment_muB": 0.05, "guest_bader_charge_e": 1.76, "largest_move_of_a_sheet_atom_A": 0.53, "cell_moment_muB": {"r²SCAN+rVV10": 3.0, "HSE06+rVV10": 1.0, "rev-vdW-DF2": 3.0, "RPBE": 3.0}, "highest_filled_and_lowest_empty_level_from_the_upper_vacuum_eV": {"r²SCAN+rVV10": [-4.46, -3.94], "HSE06+rVV10": [-4.75, -3.96]}}, "deepest_minimum": {"height_A": 0.0, "nearest_neighbours_A": {"Se": [2.74, 2.74, 2.74, 2.74, 2.74, 2.74], "Mo": [3.43, 3.44, 3.44, 3.44, 3.44, 3.44]}, "guest_hirshfeld_moment_muB": 0.2, "guest_bader_charge_e": 1.74, "largest_move_of_a_sheet_atom_A": 0.34, "cell_moment_muB": {"r²SCAN+rVV10": 3.0, "HSE06+rVV10": 3.0, "rev-vdW-DF2": 3.0, "RPBE": 3.0}, "about_the_moments": "On the finer k-mesh r²SCAN+rVV10 gives the cell 1.0 μB, so these moments, and the splitting of any levels, come partly from the coarser one.", "highest_filled_and_lowest_empty_level_from_the_upper_vacuum_eV": {"r²SCAN+rVV10": [-5.58, -5.08], "HSE06+rVV10": [-5.83, -4.91]}}, "top_of_the_path": {"height_A": 2.37, "nearest_neighbours_A": {"Se": [2.57, 2.57, 2.57]}, "guest_hirshfeld_moment_muB": 0.05, "guest_bader_charge_e": 1.84, "largest_move_of_a_sheet_atom_A": 0.8, "cell_moment_muB": {"r²SCAN+rVV10": 3.0, "HSE06+rVV10": 3.0, "rev-vdW-DF2": 3.0, "RPBE": 3.0}, "highest_filled_and_lowest_empty_level_from_the_upper_vacuum_eV": {"r²SCAN+rVV10": [-4.68, -4.15], "HSE06+rVV10": [-4.93, -4.0]}, "energy_of_bending_the_sheet_alone_eV": 1.44}, "path": {"about": "From above to below, in r²SCAN+rVV10, without the finer mesh. Energies count from the landing from above, and the images' include the smearing's entropy.", "steps": [{"minimum_eV": 0.0, "height_A": 2.97, "nearest_neighbours_A": {"Se": [2.58, 2.58, 2.58]}}, {"hop": "climbed", "top_eV": 0.14, "images_height_A": [2.97, 2.37, 1.42, 0.66, 0.26, 0.0], "images_eV": [0.0, 0.14, -1.19, -3.14, -3.78, -3.96], "images_cell_moment_muB": [3.0, 3.0, 3.0, 3.0, 3.0, 3.0]}, {"minimum_eV": -3.96, "height_A": 0.0, "nearest_neighbours_A": {"Se": [2.74, 2.74, 2.74, 2.74, 2.74, 2.74], "Mo": [3.43, 3.44, 3.44, 3.44, 3.44, 3.44]}}, {"hop": "a copy of another by symmetry", "top_eV": 0.14, "images_height_A": [-0.0, -0.26, -0.66, -1.42, -2.37, -2.97], "images_eV": [-3.96, -3.78, -3.14, -1.19, 0.14, 0.0], "images_cell_moment_muB": [3.0, 3.0, 3.0, 3.0, 3.0, 3.0]}, {"minimum_eV": 0.0, "height_A": -2.97, "nearest_neighbours_A": {"Se": [2.58, 2.58, 2.58]}}], "crosses_this_far_from_the_axis_A": 0.0}, "structures": {"about": "Cartesian positions in Å, from r²SCAN+rVV10, of the guest and of 24 of the sheet's atoms about its way.", "cell": [[14.866, 8.583, 0.0], [-14.866, 8.583, 0.0], [0.0, 0.0, 17.0]], "empty": ["Mo 3.31 0.01 0.00", "Se 4.94 -0.96 1.66", "Se 4.94 -0.96 -1.66", "Se -3.25 1.88 1.64", "Se -3.25 1.88 -1.64", "Se 1.57 -0.91 1.59", "Se 1.57 -0.91 -1.59", "Mo -1.61 2.92 0.00", "Se 0.03 1.91 1.59", "Se 0.03 1.91 -1.59", "Se -1.64 4.80 1.67", "Se -1.64 4.80 -1.67", "Mo 1.69 2.92 0.00", "Se 3.31 1.91 1.66", "Se 3.31 1.91 -1.66", "Mo -1.68 -2.93 0.00", "Se 0.00 -3.82 1.66", "Se 0.00 -3.82 -1.66", "Mo 1.65 -2.88 0.00", "Se 3.30 -3.80 1.66", "Se 3.30 -3.80 -1.66", "Mo -3.33 -0.07 0.00", "Se -1.64 -0.98 1.59", "Se -1.64 -0.98 -1.59"], "landing_from_above": ["Y 0.00 0.00 3.14", "Mo 3.39 -0.03 0.06", "Se 5.07 -0.98 1.67", "Se 4.95 -0.95 -1.66", "Se -3.33 1.92 1.68", "Se -3.26 1.88 -1.61", "Se 1.95 -1.13 1.89", "Se 1.60 -0.92 -1.40", "Mo -1.67 2.95 0.06", "Se 0.00 2.26 1.90", "Se 0.00 1.84 -1.40", "Se -1.69 4.89 1.67", "Se -1.65 4.77 -1.66", "Mo 1.67 2.95 0.06", "Se 3.33 1.92 1.68", "Se 3.26 1.88 -1.61", "Mo -1.72 -2.92 0.06", "Se 0.00 -3.85 1.68", "Se 0.00 -3.76 -1.61", "Mo 1.72 -2.92 0.06", "Se 3.39 -3.90 1.67", "Se 3.30 -3.81 -1.67", "Mo -3.39 -0.02 0.06", "Se -1.95 -1.13 1.89", "Se -1.60 -0.92 -1.40"], "deepest_minimum": ["Y 0.00 0.00 0.00", "Mo 3.44 -0.06 0.00", "Se 5.04 -0.99 1.68", "Se 5.04 -0.99 -1.68", "Se -3.28 1.89 1.63", "Se -3.28 1.89 -1.63", "Se 1.85 -1.07 1.72", "Se 1.85 -1.07 -1.72", "Mo -1.66 3.01 0.00", "Se 0.00 2.14 1.72", "Se 0.00 2.13 -1.72", "Se -1.67 4.86 1.68", "Se -1.67 4.86 -1.68", "Mo 1.66 3.01 0.00", "Se 3.28 1.89 1.63", "Se 3.28 1.89 -1.63", "Mo -1.77 -2.94 0.00", "Se 0.00 -3.79 1.63", "Se 0.00 -3.79 -1.63", "Mo 1.77 -2.94 0.00", "Se 3.38 -3.87 1.68", "Se 3.38 -3.87 -1.68", "Mo -3.44 -0.06 0.00", "Se -1.85 -1.07 1.72", "Se -1.85 -1.07 -1.72"], "top_of_the_path": ["Y 0.00 0.00 2.63", "Mo 3.43 -0.04 0.12", "Se 5.15 -1.00 1.67", "Se 4.94 -0.95 -1.66", "Se -3.35 1.93 1.71", "Se -3.23 1.86 -1.56", "Se 2.16 -1.25 2.02", "Se 1.59 -0.92 -1.30", "Mo -1.68 2.99 0.12", "Se 0.00 2.50 2.02", "Se 0.00 1.84 -1.29", "Se -1.71 4.96 1.67", "Se -1.64 4.76 -1.66", "Mo 1.68 2.99 0.12", "Se 3.35 1.93 1.71", "Se 3.23 1.86 -1.56", "Mo -1.75 -2.95 0.12", "Se 0.00 -3.87 1.71", "Se 0.00 -3.73 -1.56", "Mo 1.75 -2.95 0.12", "Se 3.44 -3.96 1.67", "Se 3.30 -3.80 -1.66", "Mo -3.43 -0.04 0.12", "Se -2.16 -1.25 2.02", "Se -1.59 -0.92 -1.29"]}, "run_times": ["relaxation with r²SCAN+rVV10 in our DFT code (3 atoms): 7 s on 8 vCPUs (AMD EPYC).", "starting structures, relaxed by the learned potential PET-MAD-S 1.6 (80 atoms): 45 s on 4 vCPUs (AMD EPYC).", "r²SCAN+rVV10 relaxations in our DFT code, with searches for lower electronic states, 25 runs (80 to 81 atoms): 198 to 869 s each on 16 vCPUs (AMD EPYC, AMD EPYC 9755, Intel Xeon).", "a search for resting places and paths, by the learned potential PET-MAD-S 1.6 (81 atoms): 247 s on 8 vCPUs (AMD EPYC).", "r²SCAN+rVV10 climbing elastic band in our DFT code, with a search for lower electronic states at its top (81 atoms): 2,061 s on 16 vCPUs (Intel Xeon).", "single points in our DFT code, with searches for lower electronic states, by r²SCAN+rVV10, rev-vdW-DF2, RPBE, 5 runs (1 to 81 atoms): 77 to 2,727 s each on 16 vCPUs (AMD EPYC, Intel Xeon).", "HSE06+rVV10 single point in our DFT code, started from r²SCAN+rVV10's, with searches for lower electronic states, 3 runs (81 atoms): 59 to 123 s each on one H100.", "single points in our DFT code, with searches for lower electronic states, by r²SCAN+rVV10 (80 atoms): 369 s on 16 vCPUs (AMD EPYC 9755).", "HSE06+rVV10 single point in our DFT code, started from r²SCAN+rVV10's, with searches for lower electronic states, 2 runs (1 to 80 atoms): 18 to 81 s each on one H200.", "r²SCAN+rVV10 relaxation of the solid metal in our DFT code (2 atoms): 39 s on 8 vCPUs (AMD EPYC)."]}